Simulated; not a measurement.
{"formula": "Ni2PtZn2", "space_group": "C2/m", "property": "optical response and colour of a metal", "method": {"name": "r²SCAN", "program": "dft", "known_error": "In our tests on 21 metals, its reflectance near 633 nm missed the measured one by 4 percentage points in the median, but by 19 to 28 in copper, TiN and AuAl₂, and in an earlier test by 38 in VN."}, "notes": ["The spectrum is that of independent particles, without local fields or spin–orbit coupling. The free electrons' damping isn't calculated, but taken as 0.1 eV. The transitions between bands are smeared by 0.1 eV, and their lifetimes, which would smooth peaks and dips, are left out.", "A reflectance is a flat surface's at normal incidence, and the colour is that of its mirror reflection in daylight. They and ε are means over polarisations. The film is free-standing and has that mean ε, and the sunlight is AM1.5G. The sphere is far smaller than the wavelength, and a value for a range is a mean over photon energy.", "The lowest plasmon is taken as the first energy at which ε₁ rises through zero with an ε₂ under 2, or under 5 if that zero is sharp. The strongest peak of energy loss can lie far higher. Over 8 eV ε₁ often grazes zero, so the plasmon can be many eV wide, and another zero could have counted. Its energy hasn't been tested against measurement."], "structure": {"cell": {"a": 8.105, "b": 3.73, "c": 5.765, "beta": 134.21}, "sites": [["Ni", "4i", 0.1946, 0, 0.5955], ["Pt", "2a", 0, 0, 0], ["Zn", "4i", 0.4115, 0, 0.2129]], "relaxed_in": "r²SCAN", "starting_structure": "a calculated one from the Alexandria database"}, "values": {"unscreened_plasma_energy_of_free_electrons_eV": 4.9, "least_unscreened_plasma_energy_over_polarisations_eV": 4.7, "polarisation_of_plasmon_and_onset": "in the direction in which the crystal conducts best", "lowest_plasmon_eV": 15.63, "interband_onset_eV": null, "reflectance_percent": {"450 nm": 54, "550 nm": 58, "633 nm": 61, "650 nm": 61}, "permittivity_at_633_nm": {"ε1": -6.7, "ε2": 18}, "interband_ε2": {"0.5 eV": 65, "0.75 eV": 49, "1 eV": 40, "1.25 eV": 32, "1.5 eV": 25, "2 eV": 18, "3 eV": 11, "5 eV": 7.0}, "plasmonic_quality_−ε1/ε2_at_633_nm": 0.37, "colour_CIELAB": {"L*": 81, "a*": 1, "b*": 3, "C*": 3}, "sunlight_absorbed_by_an_opaque_piece_percent": 36, "daylight_through_a_10_nm_film_percent": 26, "width_of_hyperbolic_range_eV": 0.0, "absorption_of_a_small_sphere_in_water_um2_per_um3": {"400 to 700 nm": 18, "700 to 1350 nm": 4.6}, "mean_interband_ε2_from_800_to_2500_nm": 41}, "ground_state": {"method": "r²SCAN", "program": "dft", "energy_above_hull_meV_per_atom": 98, "magnetic_order": "none"}, "notes_on_the_results": {"notes": ["The free electrons' plasma energy is 4.90 eV (5.3 at 6° from a, 4.7 nearly perpendicular to the ab plane and 4.7 along b). The plasmon is given for light polarised in the direction in which the crystal conducts best. That polarisation's ε₁ first rises through zero at 11.12 eV, but with an ε₂ of 2.5 that is too damped to count as a plasmon. With such a loss a zero counts only if its width is under a fifth of its energy, and this one's width is more than that energy. The lowest zero that is sharp, or has little loss, is the plasmon at 15.63 eV.", "For light polarised in the direction in which the crystal conducts best, the ε₂ of the transitions between bands is already over 1 at 0.3 eV, the lowest energy that is looked at, so no onset is given. A clear window, in which it stays under 1 just above the plasmon, is looked for only where the plasmon lies under 5 eV.", "At 633 nm, depending on the polarisation, the reflectance runs from 58 to 62%, a contrast of 4 points.", "The absorption of a small sphere of it in water has no strong, clear peak between 0.5 and 5 eV, but rises to 57 μm² per μm³ by 5 eV. The sphere's plasmon needs ε₁ near −3.5 and a small ε₂.", "From 3.92 eV to 5.65 eV, ε₁ is negative for one polarisation and positive for another. But to count as hyperbolic it has to be larger in size than ε₂ in both, and no such range is 0.05 eV wide. Within that stretch it comes nearest at 5.44 eV, where ε is −1.6 + 6.5i along a and 2.3 + 8.7i perpendicular to the ab plane."]}, "run_times": {"this_property": ["r²SCAN single point with independent-particle optics (5 atoms, 1,080 k-points, 540-point k-mesh for the optics, 77 bands, k·p interpolation between the k-points): 2.5 min on 4 vCPUs (Intel Xeon)."]}}